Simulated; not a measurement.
{"formula": "HfZr2TiO", "space_group": "P4/mmm", "property": "optical response and colour of a metal", "method": {"name": "r²SCAN", "program": "dft", "known_error": "In our tests on 21 metals, its reflectance near 633 nm missed the measured one by 4 percentage points in the median, but by 19 to 28 in copper, TiN and AuAl₂, and in an earlier test by 38 in VN."}, "notes": ["The spectrum is that of independent particles, without local fields or spin–orbit coupling. The free electrons' damping isn't calculated, but taken as 0.1 eV. The transitions between bands are smeared by 0.1 eV, and their lifetimes, which would smooth peaks and dips, are left out.", "A reflectance is a flat surface's at normal incidence, and the colour is that of its mirror reflection in daylight. They and ε are means over polarisations. The film is free-standing and has that mean ε, and the sunlight is AM1.5G. The sphere is far smaller than the wavelength, and a value for a range is a mean over photon energy.", "These are the figures of the magnetic order that is given, and can change much with that order. The plasma energy and colour can be far off if the moments are false.", "The lowest plasmon is taken as the first energy at which ε₁ rises through zero with an ε₂ under 2, or under 5 if that zero is sharp. The strongest peak of energy loss can lie far higher. Over 8 eV ε₁ often grazes zero, so the plasmon can be many eV wide, and another zero could have counted. Its energy hasn't been tested against measurement."], "caution": "The crystal's structure or ground state is in some doubt; see the notes after the results.", "values": {"unscreened_plasma_energy_of_free_electrons_eV": 4.51, "least_unscreened_plasma_energy_over_polarisations_eV": 4.18, "polarisation_of_plasmon_and_onset": "across c", "lowest_plasmon_eV": 8.56, "interband_onset_eV": null, "reflectance_percent": {"450 nm": 58, "550 nm": 60, "633 nm": 59, "650 nm": 59}, "permittivity_at_633_nm": {"ε1": -0.34, "ε2": 27}, "interband_ε2": {"0.5 eV": 48, "0.75 eV": 26, "1 eV": 24, "1.25 eV": 31, "1.5 eV": 30, "2 eV": 27, "3 eV": 13, "5 eV": 9.0}, "plasmonic_quality_−ε1/ε2_at_633_nm": 0.01, "colour_CIELAB": {"L*": 82, "a*": -1, "b*": 2, "C*": 2}, "sunlight_absorbed_by_an_opaque_piece_percent": 40, "daylight_through_a_10_nm_film_percent": 18, "width_of_hyperbolic_range_eV": 0.0, "absorption_of_a_small_sphere_in_water_um2_per_um3": {"400 to 700 nm": 14, "700 to 1350 nm": 4.3}, "mean_interband_ε2_from_800_to_2500_nm": 30}, "structure": {"cell": {"a": 4.59, "c": 4.121}, "sites": [["Hf", "1a", 0, 0, 0], ["Zr", "2e", 0, 0.5, 0.5], ["Ti", "1c", 0.5, 0.5, 0], ["O", "1d", 0.5, 0.5, 0.5]], "relaxed_in": "r²SCAN", "starting_structure": "a calculated one from the Alexandria database"}, "ground_state": {"method": "r²SCAN", "program": "dft", "energy_above_hull_meV_per_atom": 76, "magnetic_order": "ferromagnetic", "kind_of_order_is_decided_in_this_method": false}, "notes_on_the_results": {"notes": ["The free electrons' plasma energy is 4.51 eV (4.7 across c and 4.2 along c). The plasmon is given for light polarised across c, where the crystal conducts best. That polarisation's ε₁ first rises through zero at 0.96 eV, but with an ε₂ of 29 that is too damped to count as a plasmon. The lowest zero that is sharp, or has little loss, is the plasmon at 8.56 eV.", "Up to 8 eV, the mean ε₂ of the transitions between bands has a local peak of 32 at 1.4 eV. For light polarised across c, the ε₂ of the transitions between bands is already over 1 at 0.3 eV, the lowest energy that is looked at, so no onset is given. A clear window, in which it stays under 1 just above the plasmon, is looked for only where the plasmon lies under 5 eV.", "At 633 nm, by axis, ε is −2.2 + 24i across c and 3.4 + 33i along c.", "The absorption of a small sphere of it in water has no strong, clear peak between 0.5 and 5 eV, but rises to 59 μm² per μm³ by 5 eV. The sphere's plasmon needs ε₁ near −3.5 and a small ε₂.", "From 1.35 eV to 2.05 eV, ε₁ is negative for one polarisation and positive for another, and that is the widest of several such stretches. But to count as hyperbolic it has to be larger in size than ε₂ in both, and no such range is 0.05 eV wide. Within that stretch it comes nearest at 1.72 eV, where ε is −4.7 + 27i across c and 12 + 33i along c.", "The remaining notes are on the crystal's structure and ground state.", "The magnetic order is undecided, since the lowest states are too close to rank with confidence. DFT often gives a metal weak moments that the real one lacks, so this one's may not be real.", "The moments vanish in a run with spin–orbit coupling, so the magnetic order that is given may exist only without it."]}, "run_times": {"this_property": ["r²SCAN single point with independent-particle optics (5 atoms, 972 k-points, 83 bands, k·p interpolation between the k-points, spin-polarised): 2.1 min on 4 vCPUs (Intel Xeon)."]}}